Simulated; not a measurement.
{"formula": "ZrPd9Bi2", "space_group": "P4/mmm", "property": "plasma frequency and Fermi velocity", "method": {"name": "r²SCAN", "program": "The DFT code and BoltzTraP2 26.3.1", "known_error": "In our tests on 28 metals, its plasma frequencies missed the measured ones by 13% in the median and were mostly too high, most of all in the magnets Fe and FeSn, at 1.7 and 2.6 times the measured."}, "notes": ["BoltzTraP2 interpolated the bands from 270 irreducible k-points. The sums over the Fermi surface are at 300 K, without spin–orbit coupling. The plasma frequency is Drude's, unscreened. All electrons are taken to have one mean free path λ, which isn't calculated. Correlations that make electrons heavier are left out."], "structure": {"cell": {"a": 4.061, "c": 12.254}, "sites": [["Zr", "1a", 0, 0, 0], ["Pd", "1c", 0.5, 0.5, 0], ["Pd", "2e", 0, 0.5, 0.5], ["Pd", "2h", 0.5, 0.5, 0.3293], ["Pd", "4i", 0, 0.5, 0.1573], ["Bi", "2g", 0, 0, 0.3323]], "relaxed_in": "r²SCAN", "starting_structure": "a calculated one from the Alexandria database"}, "values": {"plasma_frequency_eV": 3.07, "rms_fermi_velocity_1e5_m_per_s": 3.05, "resistivity_times_mean_free_path_1e-16_ohm_m2": 17.7, "lowest_plasma_frequency_eV": 2.41, "highest_plasma_frequency_eV": 3.36, "resistivity_times_mean_free_path_along_best_axis_1e-16_ohm_m2": 15.0, "resistivity_times_mean_free_path_along_worst_axis_1e-16_ohm_m2": 27.5}, "ground_state": {"method": "r²SCAN", "program": "dft", "energy_above_hull_meV_per_atom": 22, "magnetic_order": "none"}, "notes_on_the_results": {"notes": ["The plasma frequency is 3.36 eV in the ab plane and 2.41 along c, with a root mean square of 3.07. On their own k-mesh, these sums have 0.66 states per eV and atom at the Fermi level.", "The resistivity times λ is 15.0 × 10⁻¹⁶ Ω m² in the ab plane and 27.5 along c, with a harmonic mean of 17.7."]}, "run_times": {"this_property": ["r²SCAN single point with band energies (12 atoms, 256 k-points, bands at 50 k-points): 29 s on 4 vCPUs (AMD EPYC).", "r²SCAN single point with band energies, 4 runs (12 atoms, 256 k-points): from 11 s (bands at 112 k-points) to 32 s (bands at 320 k-points) on 16 vCPUs (AMD EPYC), summing to 83 s.", "BoltzTraP2, band interpolation and Boltzmann transport, 3 runs (12 atoms, 6 bands): from 4 s (50 irreducible k-points) to 8 s (270 irreducible k-points) on 4 vCPUs (AMD EPYC), summing to 16 s.", "Together these used 25 vCPU-minutes."]}}